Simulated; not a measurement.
{"formula": "Zr4RhPt", "space_group": "Cmmm", "property": "orbital make-up of the electronic states", "method": {"name": "r²SCAN, with Löwdin's projections of the states", "program": "our DFT code", "known_error": "In our tests on 61 crystals, our DFT code and VASP agreed within 0.05 eV on a centre and 1 point on a share nine times in ten, but another choice of orbitals often changes a share by 10 to 60% of itself, and typically moves a centre by 0.1 eV, or by 0.3 for an early metal's d and 0.7 for a metal's p."}, "notes": ["Our DFT code projects the states on free atoms' orbitals, made orthogonal by Löwdin's method, and our own script averages over energy, so counts and shares are approximate.", "A shell's centre is the mean energy of the middle 80% of its filled states, over all its element's atoms, and its marks are the means around their 10% and 90% points. Its count includes its share of the bonds, so a formally empty shell has one too.", "Energies are from the Fermi level, and states are counted down to −12 eV, or −17 for Zr 4d. A shell may have gaps between its marks, so its centre is a mean and needn't be a level. Weight in a distant band can pull a mark far out, and the centre too.", "Densities of states are of both spins, and are converged to about 5%, except beside narrow peaks and in dips. Those at the Fermi level are averaged over about 0.1 eV, so beside a steep edge they take in its tail.", "The rest of the states lies in shells that aren't named, such as most elements' outer s, or in no orbital, as between the atoms. Most metals' empty p shells aren't projected on, so their neighbours' counts and shares take in part of that weight.", "These states are calculated without spin–orbit coupling, which would split Pt 5d."], "values": {"filled_shells": {"Zr 4d": {"electrons_per_atom": 3.0, "centre_eV": -1.87, "lower_mark_eV": -4.4, "upper_mark_eV": -0.4}, "Rh 4d": {"electrons_per_atom": 8.3, "centre_eV": -2.79, "lower_mark_eV": -4.0, "upper_mark_eV": -1.2}, "Pt 5d": {"electrons_per_atom": 8.9, "centre_eV": -4.13, "lower_mark_eV": -4.7, "upper_mark_eV": -2.2}}, "states_at_the_fermi_level_per_eV_per_atom": 0.61, "mean_states_per_eV_per_atom_in_ranges_from_the_fermi_level": {"−1.5 to 0 eV": 1.03, "−0.3 to 0 eV": 0.73, "0 to 0.3 eV": 0.56, "0 to 1.5 eV": 0.95}, "shares_at_the_fermi_level_percent": {"Zr 4d": 64, "Rh 4d": 11, "Pt 5d": 8, "the rest": 18}, "states_at_the_fermi_level_per_eV_per_atom_of_its_element": {"Zr 4d": 0.58, "Rh 4d": 0.39, "Pt 5d": 0.28}}, "structure": {"cell": {"a": 4.725, "b": 10.551, "c": 4.722}, "sites": [["Zr", "4i", 0, 0.3447, 0], ["Zr", "4j", 0, 0.1545, 0.5], ["Rh", "2a", 0, 0, 0], ["Pt", "2c", 0.5, 0, 0.5]], "relaxed_in": "r²SCAN", "starting_structure": "a calculated one from the Open Quantum Materials Database"}, "ground_state": {"method": "r²SCAN", "program": "our DFT code", "energy_above_hull_meV_per_atom": 31, "magnetic_order": "none"}, "notes_on_the_results": {"notes": ["Within 1.5 eV of the Fermi level the density of states, per eV and atom and averaged over about 0.1 eV, is highest (1.93) at +1.10 eV. Within 1.5 eV of the Fermi level it is lowest (0.44) at +0.35 eV.", "The remaining notes are on the crystal's structure and ground state.", "The crystal lies 31 meV per atom above another structure of this formula, one from Alexandria in space group I422."]}, "run_times": {"this_property": ["Our DFT code, r²SCAN single point with density of states (6 atoms, 8×8×8 k-mesh, 3,150-point k-mesh for the density of states): 19 s on 16 vCPUs (AMD EPYC)."]}}